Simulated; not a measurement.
{"material": "amorphous SiO₂/largely crystalline HfO₂ with an oxide layer of 50% Tm and 50% Zr", "family": "dipole layers between amorphous silica and largely crystalline hafnia", "design": {"dopant": "Tm", "codopant": "Zr", "share": 50}, "added_cations_1e14_per_cm2": {"Tm": 3.63, "Zr": 3.63}, "method": "Learned potentials made this structure. NEP89 quenched the two films, and PET-MAD relaxed them, and then, with every mass set to 25 u, melted the middle of the stack at 5000 K, held it at 3200 K for 4.5 ps, cooled it to 1400 K in 9 ps and then to 100 K, and relaxed it. r²SCAN in our DFT code at 500 eV (PAW, Γ point, dipole correction) then relaxed it for up to 12 steps, towards 0.12 eV/Å. Atoms tagged 0 stayed where the potentials put them, and those tagged 2 moved as one body. The undoped stacks' and crystalline oxides' values were calculated beforehand in our DFT code, with the same PAW files. A threshold shift is the vacuum step of a blank, which is the same stack with a layer of HfO₂, less this stack's. The learned potential is poor for open 4f shells, so it melted Lu in place of Tm, and only the DFT relaxation tells the two apart. There Tm is trivalent, with its 4f electrons held in the core, so their levels are left out of the gap.", "check_against_measurements": "This method missed its check: for six elements, differences between mean shifts were 0.32 V off, where 0.25 was allowed and predicting no change gives 0.44. That supports a large change's direction, and not its size. The other quantities are unchecked. No measured shift was compared for Tm. No measured shift was compared for Zr.", "limits": "There is no silicon channel, gate metal or fixed charge, and the layer was put at the interface by hand. The potentials have no explicit long-range electrostatics. PET-MAD's energies favour large dipoles more than r²SCAN's do, so it probably exaggerates differences between layers. The slab's free faces can set its gap. The melt's height is fixed by an assumed volume for each oxide, which the added thickness mostly repeats.", "note": "This is one small glass. Its step scatters from glass to glass by 0.6 to 1.2 V, depending on the layer, so only the mean of many is a prediction. A state's shares are as our DFT code divides it among the atoms, and another division would give other shares.", "caution": "Some of these results are doubtful; see the notes after them.", "zero_of_the_shifts": "The blank only adds HfO₂ to HfO₂, which should shift nothing, yet its vacuum step lies 0.26 ± 0.05 V from that of the stack with no layer, for an unknown cause. So the zero of these shifts is unsure by about that much, and those from the blank were mostly more negative than the measured ones. This layer's mean shift is negative from the blank and positive from the stack with no layer, so the calculation doesn't show which way it moves a threshold.", "threshold_shift_of_all_cells_V": {"mean": -0.135, "standard_error": 0.071, "cells": 128, "mean_from_the_stack_with_no_layer": 0.13}, "r2SCAN": {"vacuum_step_hafnia_less_silica_eV": -1.682, "slab_gap_eV": 3.933, "highest_filled_state_shares": {"O": 0.95, "Si": 0.0, "Hf": 0.01, "Zr": 0.02, "Tm": 0.01}, "lowest_empty_state_shares": {"O": 0.42, "Si": 0.0, "Hf": 0.57, "Zr": 0.01, "Tm": 0.0}, "threshold_shift_V": 0.3, "largest_force_left_eV_per_angstrom": 0.072, "dopants": {"Tm": {"effective_coordination_number": 5.51, "oxygen_bond_angstrom": 2.219, "share_of_its_oxygens_on_Si": 0.29, "share_of_its_oxygens_on_Hf": 0.75}, "Zr": {"effective_coordination_number": 5.08, "oxygen_bond_angstrom": 2.063, "share_of_its_oxygens_on_Si": 0.32, "share_of_its_oxygens_on_Hf": 0.63}}, "Si_O_Si_bridges": 42, "oxygens_on_one_Si": 12, "O_O_bonds": 0}, "structure_from_the_learned_potentials": {"cell_angstrom": [10.5, 10.5, 29.0], "elements": "O O O O O O O O Si O Si O O O Si O Si O O Si O Si O O Si Si Si O O O Si O O O Si O Si O O O Si O O O O O O O O Si Si Si Si O Si O O O O Si O O Si O Si O Si O O O Si Si Hf O O Hf Hf O O O O Hf O O O O O Hf O Hf O O O O Hf O O Hf O Hf O Hf O O O O O O Hf O O O O Hf Hf Hf O Hf O O Hf O O O Hf O Hf O O O Hf Hf O O Hf O Hf O O O Hf O Hf O Zr Tm Zr O Zr O O O O O O O O O O O Tm Tm Tm O Zr O", "tags": "0010101011011011001010000001111001010101011010001010001011110011101010112121222212122121111211212112121222112222121121221121221221221121111212111111111111111111111111", "positions_angstrom": [[5.346, 7.885, 5.444], [6.791, 5.822, 5.845], [6.923, 2.12, 9.937], [0.037, 2.566, 6.66], [6.257, 3.966, 12.179], [3.437, 4.273, 8.079], [8.608, 5.245, 12.095], [1.665, 0.792, 5.692], [6.081, 7.966, 11.606], [8.171, 2.014, 12.415], [1.586, 2.216, 6.454], [7.239, 4.982, 9.859], [2.271, 8.169, 11.687], [2.336, 8.826, 7.19], [7.305, 0.584, 9.446], [1.772, 3.24, 10.019], [7.77, 0.373, 6.292], [4.191, 5.452, 5.82], [9.883, 10.464, 12.698], [1.474, 7.513, 7.666], [5.476, 1.611, 12.077], [8.383, 5.905, 6.114], [7.542, 0.557, 7.888], [5.347, 9.317, 7.64], [9.937, 8.491, 5.904], [5.214, 8.133, 8.755], [2.143, 9.734, 5.829], [0.762, 4.956, 11.859], [4.758, 8.476, 12.35], [3.838, 8.27, 9.566], [9.651, 1.552, 12.922], [5.153, 6.782, 7.839], [8.458, 3.424, 7.979], [2.787, 3.419, 12.455], [2.932, 2.97, 8.894], [5.789, 0.075, 9.938], [5.375, 6.476, 6.242], [7.395, 8.65, 12.27], [8.534, 5.994, 7.739], [3.457, 5.971, 10.931], [9.028, 3.075, 6.481], [1.348, 2.686, 15.283], [9.82, 5.009, 9.768], [8.937, 9.77, 5.993], [9.954, 7.289, 11.266], [9.098, 7.178, 5.367], [3.725, 9.862, 5.388], [1.899, 6.135, 6.887], [8.534, 10.285, 10.1], [8.52, 4.809, 8.849], [3.248, 8.246, 13.01], [2.922, 4.879, 6.648], [5.168, 9.394, 6.012], [10.449, 7.977, 7.358], [0.168, 1.75, 15.781], [0.84, 8.941, 5.125], [6.311, 8.012, 9.97], [0.301, 2.397, 12.175], [9.76, 2.197, 17.105], [1.44, 3.466, 11.622], [6.382, 10.398, 5.579], [2.355, 1.893, 7.84], [2.792, 7.315, 10.378], [4.193, 2.318, 9.725], [6.659, 2.472, 12.807], [8.192, 1.866, 5.784], [5.424, 1.599, 10.447], [2.261, 3.598, 5.856], [1.597, 7.196, 9.254], [8.988, 4.465, 5.629], [9.966, 5.675, 11.251], [7.129, 5.144, 11.464], [4.035, 2.498, 23.45], [9.468, 9.636, 17.965], [2.746, 4.251, 23.82], [5.441, 7.809, 17.78], [1.37, 4.25, 22.35], [0.248, 9.5, 22.054], [8.028, 5.993, 21.86], [8.022, 9.495, 21.859], [4.234, 4.261, 19.945], [4.032, 9.498, 23.451], [3.849, 4.459, 14.986], [5.501, 5.999, 22.052], [5.186, 7.748, 23.871], [6.862, 4.273, 20.205], [2.774, 9.498, 21.868], [5.743, 4.373, 18.473], [9.329, 7.716, 16.167], [3.079, 3.054, 16.162], [6.505, 4.47, 16.522], [7.992, 7.747, 23.812], [6.981, 0.72, 20.264], [2.203, 4.718, 17.01], [1.369, 7.751, 22.352], [9.494, 7.805, 19.726], [2.741, 0.748, 23.822], [3.193, 9.722, 19.705], [3.862, 7.82, 19.842], [4.038, 5.998, 23.448], [9.474, 0.935, 19.746], [6.621, 4.25, 22.345], [2.841, 9.366, 14.048], [10.432, 7.751, 23.875], [5.188, 4.249, 23.873], [2.744, 7.751, 23.823], [1.717, 2.343, 18.175], [1.7, 4.195, 20.193], [9.28, 9.498, 23.443], [2.778, 6.002, 21.867], [0.25, 2.501, 22.054], [5.496, 9.5, 22.055], [4.281, 0.941, 19.615], [9.282, 2.499, 23.444], [5.327, 0.925, 17.647], [0.458, 0.651, 18.443], [5.184, 0.75, 23.875], [3.049, 2.58, 19.727], [7.991, 0.751, 23.808], [10.431, 0.749, 23.872], [0.132, 7.782, 17.797], [4.302, 9.611, 17.924], [7.994, 4.252, 23.821], [6.98, 7.779, 20.281], [6.614, 0.75, 22.343], [8.024, 2.507, 21.86], [8.13, 9.49, 19.737], [0.253, 6.001, 22.059], [10.435, 4.248, 23.874], [1.72, 0.76, 20.206], [1.367, 0.75, 22.35], [9.282, 5.997, 23.446], [4.369, 5.971, 17.971], [9.34, 4.122, 19.721], [6.616, 7.75, 22.342], [6.974, 6.161, 18.314], [3.095, 5.956, 19.712], [4.21, 7.859, 16.196], [8.87, 4.42, 15.588], [2.776, 2.496, 21.868], [8.366, 6.104, 19.791], [5.498, 2.5, 22.054], [8.148, 2.465, 19.819], [6.952, 2.576, 18.165], [8.1, 6.048, 16.432], [7.979, 9.42, 16.374], [9.136, 9.086, 11.523], [3.866, 1.064, 16.241], [3.087, 6.258, 15.894], [9.534, 1.683, 14.584], [6.745, 7.671, 16.212], [1.588, 7.563, 16.351], [6.808, 9.415, 18.187], [1.364, 6.487, 18.951], [9.528, 5.931, 17.931], [6.152, 6.352, 11.956], [0.801, 0.333, 16.297], [3.254, 6.758, 13.777], [4.386, 2.881, 17.86], [1.601, 9.397, 18.446], [0.524, 4.354, 18.365], [2.75, 9.584, 16.095], [4.053, 5.006, 12.724], [6.883, 0.798, 16.313], [7.651, 2.872, 16.028], [6.546, 2.618, 14.375]]}, "structure_after_r2SCAN": {"cell_angstrom": [10.5, 10.5, 29.0], "elements": "O O O O O O O O Si O Si O O O Si O Si O O Si O Si O O Si Si Si O O O Si O O O Si O Si O O O Si O O O O O O O O Si Si Si Si O Si O O O O Si O O Si O Si O Si O O O Si Si Hf O O Hf Hf O O O O Hf O O O O O Hf O Hf O O O O Hf O O Hf O Hf O Hf O O O O O O Hf O O O O Hf Hf Hf O Hf O O Hf O O O Hf O Hf O O O Hf Hf O O Hf O Hf O O O Hf O Hf O Zr Tm Zr O Zr O O O O O O O O O O O Tm Tm Tm O Zr O", "tags": "0010101011011011001010000001111001010101011010001010001011110011101010112121222212122121111211212112121222112222121121221121221221221121111212111111111111111111111111", "positions_angstrom": [[5.346, 7.885, 5.444], [6.791, 5.822, 5.845], [6.93, 2.171, 9.914], [0.037, 2.566, 6.66], [6.287, 4.039, 12.079], [3.437, 4.273, 8.079], [8.635, 5.318, 12.06], [1.665, 0.792, 5.692], [6.171, 8.059, 11.537], [8.246, 2.111, 12.365], [1.586, 2.216, 6.454], [7.239, 5.049, 9.827], [2.303, 8.301, 11.624], [2.336, 8.826, 7.19], [7.332, 0.633, 9.447], [1.778, 3.295, 9.988], [7.77, 0.373, 6.292], [4.191, 5.452, 5.82], [9.879, 10.542, 12.769], [1.474, 7.513, 7.666], [5.552, 1.683, 12.099], [8.383, 5.905, 6.114], [7.542, 0.557, 7.888], [5.347, 9.317, 7.64], [9.937, 8.491, 5.904], [5.214, 8.133, 8.755], [2.143, 9.734, 5.829], [0.789, 5.007, 11.85], [4.852, 8.646, 12.205], [3.843, 8.338, 9.537], [9.727, 1.658, 12.865], [5.153, 6.782, 7.839], [8.458, 3.424, 7.979], [2.874, 3.526, 12.385], [2.932, 2.97, 8.894], [5.841, 0.103, 9.988], [5.375, 6.476, 6.242], [7.509, 8.705, 12.187], [8.534, 5.994, 7.739], [3.463, 6.056, 10.865], [9.028, 3.075, 6.481], [1.631, 3.072, 15.084], [9.83, 5.001, 9.759], [8.937, 9.77, 5.993], [9.994, 7.332, 11.198], [9.098, 7.178, 5.367], [3.725, 9.862, 5.388], [1.899, 6.135, 6.887], [8.598, 10.384, 10.11], [8.52, 4.809, 8.849], [3.353, 8.438, 12.88], [2.922, 4.879, 6.648], [5.168, 9.394, 6.012], [10.449, 7.977, 7.358], [0.482, 2.115, 15.608], [0.84, 8.941, 5.125], [6.367, 8.039, 9.907], [0.394, 2.422, 12.082], [10.152, 2.594, 16.965], [1.507, 3.542, 11.588], [6.382, 10.398, 5.579], [2.355, 1.893, 7.84], [2.792, 7.396, 10.341], [4.192, 2.31, 9.736], [6.736, 2.589, 12.762], [8.192, 1.866, 5.784], [5.449, 1.634, 10.463], [2.261, 3.598, 5.856], [1.584, 7.234, 9.253], [8.988, 4.465, 5.629], [10.001, 5.716, 11.215], [7.164, 5.234, 11.421], [4.503, 2.882, 23.203], [9.89, 10.012, 17.753], [3.214, 4.635, 23.573], [5.89, 8.164, 17.438], [1.838, 4.634, 22.103], [0.715, 9.884, 21.807], [8.495, 6.377, 21.613], [8.49, 9.879, 21.612], [4.659, 4.639, 19.695], [4.5, 9.882, 23.204], [4.162, 4.726, 14.827], [5.968, 6.383, 21.806], [5.654, 8.132, 23.624], [7.286, 4.677, 19.95], [3.242, 9.882, 21.621], [6.147, 4.757, 18.223], [9.768, 8.072, 15.947], [3.387, 3.332, 15.998], [6.891, 4.876, 16.272], [8.46, 8.131, 23.565], [7.411, 1.097, 19.999], [2.643, 5.055, 16.892], [1.837, 8.135, 22.105], [9.903, 8.166, 19.485], [3.209, 1.132, 23.575], [3.621, 10.076, 19.462], [4.213, 8.177, 19.649], [4.505, 6.382, 23.201], [9.911, 1.327, 19.54], [7.089, 4.634, 22.098], [2.991, 9.617, 13.862], [10.9, 8.135, 23.628], [5.656, 4.633, 23.626], [3.212, 8.135, 23.577], [2.158, 2.681, 17.918], [2.132, 4.547, 19.946], [9.748, 9.882, 23.196], [3.245, 6.386, 21.62], [0.718, 2.884, 21.807], [5.964, 9.884, 21.808], [4.712, 1.3, 19.379], [9.75, 2.883, 23.197], [5.713, 1.278, 17.421], [0.872, 1.013, 18.239], [5.651, 1.133, 23.628], [3.491, 2.953, 19.482], [8.458, 1.135, 23.561], [10.898, 1.133, 23.625], [0.533, 8.135, 17.594], [4.731, 9.943, 17.689], [8.461, 4.635, 23.574], [7.412, 8.151, 20.044], [7.081, 1.134, 22.096], [8.492, 2.891, 21.613], [8.543, 9.85, 19.483], [0.721, 6.385, 21.812], [10.903, 4.632, 23.627], [2.16, 1.132, 19.965], [1.835, 1.134, 22.103], [9.75, 6.381, 23.199], [4.778, 6.368, 17.722], [9.756, 4.496, 19.52], [7.084, 8.134, 22.095], [7.382, 6.561, 18.042], [3.489, 6.318, 19.454], [4.615, 8.212, 15.889], [9.248, 4.745, 15.348], [3.243, 2.88, 21.621], [8.769, 6.466, 19.537], [5.966, 2.884, 21.808], [8.577, 2.84, 19.569], [7.353, 2.982, 17.926], [8.517, 6.404, 16.162], [8.447, 9.805, 16.098], [9.26, 9.166, 11.486], [4.23, 1.388, 16.026], [3.477, 6.572, 15.739], [9.744, 1.95, 14.511], [7.188, 8.047, 15.886], [2.009, 7.892, 16.197], [7.257, 9.717, 17.915], [1.731, 6.841, 18.758], [9.925, 6.274, 17.686], [6.197, 6.447, 11.925], [1.151, 0.703, 16.082], [3.405, 6.966, 13.649], [4.797, 3.233, 17.627], [2.024, 9.764, 18.2], [0.904, 4.694, 18.134], [3.114, 9.908, 15.902], [4.163, 5.126, 12.622], [7.289, 1.153, 16.155], [7.994, 3.232, 15.826], [6.714, 2.884, 14.311]]}, "notes_on_the_results": {"known_limit": "Where our DFT code holds a lanthanide's 4f shell in the core, it uses pslibrary's PAW files with an added f projector. That projector was set by agreement with VASP, so a repeat in VASP isn't wholly independent. "}, "run_times": ["melt and quench of 2 cells with the learned potential PET-MAD, 64 runs (166 atoms): 2,627 to 6,850 s each on 4 vCPUs (AMD EPYC, Intel Xeon).", "r²SCAN relaxation in our DFT code, 128 runs (166 atoms): 137 to 1,995 s each on 16 vCPUs (AMD EPYC, Intel Xeon).", "HSE06 single point in our DFT code, 4 runs (166 atoms): 693 to 1,357 s each on 16 vCPUs (AMD EPYC, Intel Xeon)."]}